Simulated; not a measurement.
{"formula": "TlMnCl4", "space_group": "Cccm", "property": "refractive index and optical absorption", "method": {"name": "r²SCAN+U+rVV10 by independent particles, moved to HSE06's gap, without excitons, local fields, phonons or spin–orbit coupling", "program": "dft", "known_error": "We have no test on magnets, and in our tests on 54 other crystals with direct gaps over 1.2 eV, it missed the refractive index measured below the gap by 3% on average."}, "notes": ["The onsets share the error of HSE06's gap. In our tests on 44 magnetic insulators of 3d metals, HSE06 missed the measured gap, mostly an edge of absorption, by 0.7 eV on average, and was usually too wide.", "The remaining notes are on the crystal's structure and ground state.", "In our tests on five chlorides and bromides, the gap in r²SCAN with a U was up to 1.5 eV too narrow.", "r²SCAN+U+rVV10 can choose the wrong magnetic order, or give one to a crystal that really has none."], "caution": "Some of these results are doubtful; see the notes after them.", "structure": {"cell": {"a": 9.933, "b": 12.091, "c": 7.249}, "sites": [["Tl", "4e", 0.25, 0.25, 0], ["Mn", "4a", 0, 0, 0.25], ["Cl", "8h", 0, 0.1874, 0.25], ["Cl", "8l", 0.172, 0.9958, 0]], "relaxed_in": "r²SCAN+U+rVV10 (U = 1.7 eV on Mn)", "starting_structure": "a calculated one from the Alexandria database"}, "values": {"refractive_index_at_long_wavelengths": 1.81, "electronic_permittivity": 3.26, "refractive_index_at_589_nm": 1.76, "refractive_index_at_589_nm_by_polarisation": {"along a": 1.83, "along b": 1.78, "along c": 1.67}, "birefringence_at_long_wavelengths": 0.142, "birefringence_at_589_nm": 0.158, "abbe_number": null, "onset_of_direct_absorption_at_1_per_μm_eV": 1.77, "onset_above_band_gap_eV": 0.34, "onset_of_direct_absorption_at_10_per_μm_eV": 3.45, "direct_absorption_at_589_nm_per_μm": 1.4, "efficiency_of_an_ideal_solar_cell_0.5_μm_thick_by_direct_absorption_percent": 19.6}, "ground_state": {"method": "r²SCAN+U+rVV10", "program": "dft", "energy_above_hull_meV_per_atom": 156, "magnetic_order": "antiferromagnetic", "kind_of_order_is_decided_in_this_method": false}, "notes_on_the_results": {"notes": ["Every transition is moved up by 0.79 eV, which makes the least direct gap 1.43 eV, as in HSE06. That is also its band gap.", "The transition across r²SCAN+U+rVV10's least direct gap is forbidden or nearly so: its Kane energy 2|p|²/m is under 0.01 eV. The first transition at that point whose mean Kane energy is 1 eV or more lies 2.42 eV higher.", "Direct absorption that is under 1 per μm, but can still matter in a thick piece, begins at the least direct gap of 1.43 eV.", "Some polarisation reaches 1 per μm at 1.67 eV, and at 2.50 eV all of them do, a spread of 0.84 eV. By axis, it is first reached at 2.50 eV along a, 1.67 eV along b and 1.96 eV along c. In between, the strongest absorption falls back to 1.3 per μm, at 2.16 eV.", "Up to 8 eV, the mean ε₂, smoothed by 0.1 eV, has 5 peaks, of which the lowest in energy and the most prominent are 0.54 at 2.0 eV, 1.8 at 3.9 eV, 2.7 at 4.5 eV and 3.3 at 6.3 eV.", "Light of 589 nm lies above the direct gap, so the index there is the real part of a complex one, which we haven't tested and which can change fast with the wavelength. The mean index doesn't rise from 656 nm to 486, where it is 1.93 and 1.90, so it has no Abbe number.", "Sunlight (AM1.5G) offers 31.7 mA/cm² above the band gap of 1.43 eV, of which a film 500 nm thick on a mirror, with no reflection at its front, absorbs 19.1. With only the radiative loss of a perfect absorber with that gap, a film's efficiency would be 19.6%. That is as uncertain as the absorption near the edge.", "The shift exceeds the gap that it corrects, so the strength of the absorption near the edge is uncertain. Where that absorption is strong, the index is uncertain too, even at long wavelengths. In a magnet one shift for all transitions is crude, and those within an ion's own shell, which colour many such crystals, are missing. If p, d or f levels of Tl form a band edge, spin–orbit coupling mixes them, which can brighten a weak or forbidden transition, though not one that parity forbids, and can shrink the spread between polarisations.", "The remaining notes are on the crystal's structure and ground state.", "The magnetic order is undecided, since the lowest states are too close to rank with confidence.", "The gap depends on the order: in r²SCAN+U+rVV10 and on the same k-points, another state, with a net moment of 4.0 μB per formula unit, has a gap that is 0.20 eV narrower."]}, "run_times": {"this_property": ["HSE06 single point with band energies (24 atoms, 12 k-points, bands at 8 k-points, spin-polarised): 75 s on 32 vCPUs (Intel Xeon).", "r²SCAN+U+rVV10 single point with independent-particle optics (24 atoms, 48 k-points, 24-point k-mesh for the optics, 279 bands, k·p interpolation between the k-points, spin-polarised): 1.8 min on 16 vCPUs (Intel Xeon).", "r²SCAN+U+rVV10 single point with independent-particle optics (24 atoms, 48 k-points, 1 k-point for the optics, 61 empty bands, spin-polarised): 1.8 min on 16 vCPUs (Intel Xeon).", "Together these used 98 vCPU-minutes."]}}